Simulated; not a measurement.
{"formula": "NiIr3", "space_group": "Imm2", "property": "Mössbauer parameters", "of": {"nucleus": "193Ir"}, "method": {"name": "r²SCAN", "program": "dft", "known_error": "These runs use the DFT code's usual PAW data, as the ground state did."}, "notes": ["The hyperfine field rests on the calculated magnetic order, leaves out its orbital and dipolar parts, which can be as large, and isn't given as a value. It has hardly been tested at this nucleus, and may be several times off.", "Spin–orbit coupling is left out, which can move the gradients at and beside Ir. In our tests it moved some heavy elements' by next to nothing, and Bi's in Bi₂Se₃ by over half.", "The gradients are those of the magnetic state, whose order, uneven filling of the orbitals or slight distortion can give a site a gradient or an asymmetry that the structure's symmetry forbids.", "The line was fitted to shifts from −2.26 to +0.26 mm/s, so one outside that range may be further off.", "The remaining notes are on the crystal's structure and ground state.", "r²SCAN can give a metal moments that are too large, or that the real one lacks, and can choose the wrong order."], "values": {"sites": {"Ir1": {"isomer_shift_mm_per_s": 0.31, "quadrupole_splitting_mm_per_s": -0.45, "Vzz_1e21_V_per_m2": -2.75, "asymmetry": 0.59, "Vzz_axis": "along b", "contact_hyperfine_field_T": null}, "Ir2": {"isomer_shift_mm_per_s": 0.32, "quadrupole_splitting_mm_per_s": -0.46, "Vzz_1e21_V_per_m2": -2.82, "asymmetry": 0.55, "Vzz_axis": "at 36° to its shortest bond (to Ir)", "contact_hyperfine_field_T": null}}, "mean_isomer_shift_mm_per_s": 0.32}, "structure": {"cell": {"a": 2.709, "b": 8.592, "c": 4.656}, "sites": [["Ni", "2a", 0, 0, 0], ["Ir", "2b", 0, 0.5, -0.0002], ["Ir", "4d", 0, 0.2506, 0.6671]], "relaxed_in": "r²SCAN", "starting_structure": "a calculated one from the Alexandria database"}, "ground_state": {"method": "r²SCAN", "program": "dft", "energy_above_hull_meV_per_atom": 50, "magnetic_order": "ferromagnetic"}, "notes_on_the_results": {"notes": ["The parameters are for atoms at rest. Velocities are for the γ ray of 73 keV. The splitting has the sign of eQVzz, for the ground level's tabulated quadrupole moment Q of +751 mb (Stone, IAEA, INDC(NDS)-0833, 2021). A site's number counts its element's sites in the structure's order.", "At Ir1 the calculation gives a contact hyperfine field of −18.6 T, counted as positive along the crystal's net spin moment.", "At Ir2 the calculation gives a contact hyperfine field of −14.3 T, counted as positive along the crystal's net spin moment.", "By Löwdin's projections in the DFT code, Ir1's d orbitals hold 7.90 electrons, and dxy + dx²−y² − (dxz + dyz)/2 − dz² is +0.18, with z along the axis of Vzz; Ir2's d orbitals hold 7.90 electrons, and dxy + dx²−y² − (dxz + dyz)/2 − dz² is +0.08, with z along the axis of Vzz. These counts move charge from anions to cations, so they compare only between sites with like neighbours, and to about 0.03 electron. A positive imbalance makes Vzz more positive, but uneven p orbitals, which aren't counted, often outweigh it.", "The isomer shift is against Ir metal, from the density at the nucleus by a straight line that is fitted to the measured shifts of 7 sites. So few sites make the known error itself unsure, and five of them are complex ions, which we calculated in salts of our own choice.", "The remaining notes are on the crystal's structure and ground state.", "Another structure of this formula, one from the Materials Project in space group I4/mmm, lies 31 meV per atom below the crystal."]}, "run_times": {"this_property": ["r²SCAN single point with electric field gradients (4 atoms, 21,952 k-points, spin-polarised): 6.0 min on 16 vCPUs (Intel Xeon).", "r²SCAN single point with electric field gradients on a coarser k-mesh as a check (4 atoms, 7,500 k-points, spin-polarised): 1.9 min on 16 vCPUs (Intel Xeon).", "r²SCAN single point (4 atoms, 3,840 k-points, spin-polarised): 40 s on 16 vCPUs (AMD EPYC).", "Together these used 2.3 vCPU-hours."]}}